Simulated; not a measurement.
{"formula": "LaAl5", "space_group": "P6/mmm", "property": "relaxed structure and formation energy", "method": {"name": "r²SCAN", "program": "dft", "known_error": "On alloys and other crystals with few anions or none in our tests, it missed measured formation enthalpies by 0.05 eV per atom and volumes by 1.5% on average. Its competing phases and elements may have used any of our builds. Put on one zero, their energies agreed within 0.13 meV per atom in nine of ten, but about one magnetic run in fifty ended in another state."}, "notes": ["A learned potential took the relaxation's first steps, and DFT finished it. No distortion of lower symmetry was looked for, except any that an order of spins or orbitals brings, so the crystal may be unstable against one.", "The hull is built from a list of measured and predicted phases of these elements, in the same method. Most of those were relaxed by a learned potential and then loosely by DFT, which in a few left the potential's cell as it was.", "The states at the Fermi level are averaged over about 0.1 eV.", "A label such as Al1 counts that element's sites, in the structure's order.", "The formation energy is relative to double hcp La and fcc Al."], "values": {"formation_energy_eV_per_atom": -0.286, "energy_above_hull_meV_per_atom": 36, "cohesive_energy_eV_per_atom": 3.93, "band_gap_eV": 0.0, "states_at_fermi_level_per_eV_per_atom": 0.49, "unenhanced_sommerfeld_coefficient_mJ_per_K2_per_mol_of_atoms": 1.15, "density_g_per_cm3": 3.79, "volume_Å3_per_atom": 19.98, "magnetic_order": "none", "dimensions_of_bonding": 3, "is_polar": false, "nearest_neighbours_Å": {"Al–Al": 2.71, "La–Al": 3.26}, "neighbours": {"La": "18 Al (6 at 3.26 and 12 at 3.56 Å)", "Al1": "9 Al (6 at 2.71 and 3 at 3.26 Å) and 3 La at 3.26 Å", "Al2": "8 Al (4 at 2.71 and 4 at 2.83 Å) and 4 La at 3.56 Å [icosahedron]"}, "lowest_mixture_of_other_formulas": [{"formula": "La3Al11", "space_group": "Immm", "share_of_atoms": 0.778, "formation_energy_eV_per_atom": -0.414, "structure_is_from": "the Materials Project"}, {"formula": "Al", "share_of_atoms": 0.222}], "energy_above_that_mixture_meV_per_atom": 36}, "structure": {"cell": {"a": 5.653, "c": 4.332}, "sites": [["La", "1a", 0, 0, 0], ["Al", "2c", "1/3", "2/3", 0], ["Al", "3g", 0.5, 0, 0.5]], "relaxed_in": "r²SCAN", "before_relaxation": {"source": "a calculated one from the Alexandria database", "space_group": "P6/mmm", "cell": {"a": 5.689, "c": 4.323}, "sites": [["La", "1a", 0, 0, 0], ["Al", "2c", "1/3", "2/3", 0], ["Al", "3g", 0.5, 0, 0.5]]}}, "notes_on_the_results": {"notes": ["Learned potentials relaxed some other structures of this formula and put them higher, and DFT didn't calculate them. The nearest is in space group P6_322, and is estimated to lie about 60 meV per atom higher.", "The relaxed crystal is itself among the listed phases, one from Alexandria.", "No lower state came from starting with parallel or opposed spins."]}, "run_times": {"relaxation_and_ground_state": ["The learned potential PET-MAD, first guess at the structure, which DFT may not use (6 atoms): 10 s on 4 vCPUs (AMD EPYC).", "r²SCAN single point, 8 runs: from 5 s (6 atoms, 288 k-points, light settings) to 12 s (12 atoms, 144 k-points, spin-polarised, light settings) on 4 vCPUs (AMD EPYC), summing to 66 s.", "r²SCAN relaxation, 2 runs (6 atoms, 5 steps): 8 s (972 k-points) and 9 s (441 k-points) on 4 vCPUs.", "r²SCAN single point with band energies (6 atoms, 441 k-points, bands at 166 k-points): 6 s on 4 vCPUs (AMD EPYC).", "Together these used 6.6 vCPU-minutes."]}}